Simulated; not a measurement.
{"formula": "C15H13N3OS2", "space_group": "P-1", "property": "relaxed structure and formation energy", "method": {"name": "r²SCAN+rVV10", "program": "dft", "known_error": "On molecular and organic crystals with hydrogen in our tests, none with a Hubbard U, it put 14 formation energies 0.1 eV per atom below their measured enthalpies, and made volumes 5% too small, on average. Its competing phases and elements may have used any of our builds. Put on one zero, their energies agreed within 0.13 meV per atom in nine of ten, but about one magnetic run in fifty ended in another state."}, "notes": ["The hull is built from a list of measured and predicted phases of these elements, in the same method. Most of those were relaxed by a learned potential and then loosely by DFT, which in a few left the potential's cell as it was.", "The formation energy leaves out zero-point energy, which matters with so much hydrogen, and in our tests those of compounds rich in N–H bonds lay 0.06 to 0.19 eV per atom below their measured enthalpies.", "The cohesive energy is relative to free atoms, and not to free molecules.", "An organic compound can lie far above the hull and still keep, since its bonds change only over high barriers.", "The groups are judged by their atoms' distances, and leave out bonds to metals.", "A label such as C1 counts that element's sites, in the structure's order.", "The formation energy is relative to graphite, H₂ molecules, O₂ molecules, N₂ molecules and orthorhombic S₈.", "Our list of phases has no other structure of this formula, so none was compared.", "In a crystal of molecules, the gap in r²SCAN+rVV10 was typically 35 to 45% narrower than by G₀W₀ in our tests."], "structure": {"cell": {"a": 8.117, "b": 8.987, "c": 10.934, "alpha": 73.78, "beta": 89.37, "gamma": 69.23}, "sites": [["C", "2i", 0.0339, 0.2305, 0.4723], ["C", "2i", 0.0413, 0.3022, 0.6717], ["C", "2i", 0.1085, 0.2474, 0.1302], ["C", "2i", 0.1073, 0.7377, 0.294], ["C", "2i", 0.1109, 0.2848, 0.5553], ["C", "2i", 0.1146, 0.8076, 0.4921], ["C", "2i", 0.1215, 0.1276, 0.0682], ["C", "2i", 0.1836, 0.7928, 0.3766], ["C", "2i", 0.2127, 0.5866, 0.9241], ["C", "2i", 0.2651, 0.3835, 0.6864], ["C", "2i", 0.2864, 0.0045, 0.0771], ["C", "2i", 0.3511, 0.4279, 0.9101], ["C", "2i", 0.4036, 0.127, 0.2061], ["C", "2i", 0.4295, 0.0038, 0.146], ["C", "2i", 0.4484, 0.8716, 0.7144], ["H", "2i", 0.007, 0.1336, 0.0152], ["H", "2i", 0.035, 0.5349, 0.83], ["H", "2i", 0.089, 0.218, 0.3835], ["H", "2i", 0.1615, 0.723, 0.2052], ["H", "2i", 0.1766, 0.8509, 0.555], ["H", "2i", 0.2988, 0.8249, 0.3508], ["H", "2i", 0.3025, 0.9093, 0.0301], ["H", "2i", 0.3047, 0.3242, 0.9366], ["H", "2i", 0.3194, 0.9401, 0.7406], ["H", "2i", 0.4727, 0.3982, 0.9687], ["H", "2i", 0.4543, 0.9305, 0.613], ["H", "2i", 0.4398, 0.0896, 0.8469], ["H", "2i", 0.4597, 0.7443, 0.7242], ["O", "2i", 0.2514, 0.6748, 0.9773], ["N", "2i", 0.0474, 0.6187, 0.8731], ["N", "2i", 0.1306, 0.36, 0.7428], ["N", "2i", 0.2452, 0.2475, 0.1974], ["S", "2i", 0.2968, 0.3396, 0.5399], ["S", "2i", 0.4158, 0.447, 0.7485]], "relaxed_in": "r²SCAN+rVV10", "before_relaxation": {"source": "a measured one from the Crystallography Open Database", "space_group": "P-1", "cell": {"a": 8.192, "b": 9.082, "c": 11.107, "alpha": 74.78, "beta": 89.55, "gamma": 69.34}, "sites": [["C", "2i", 0.034, 0.2346, 0.4733], ["C", "2i", 0.041, 0.3044, 0.6702], ["C", "2i", 0.1056, 0.2479, 0.1278], ["C", "2i", 0.1076, 0.7344, 0.2972], ["C", "2i", 0.11, 0.2877, 0.5565], ["C", "2i", 0.1122, 0.8037, 0.4926], ["C", "2i", 0.1186, 0.1296, 0.0667], ["C", "2i", 0.1811, 0.7894, 0.3794], ["C", "2i", 0.2121, 0.586, 0.9251], ["C", "2i", 0.2621, 0.385, 0.6876], ["C", "2i", 0.2803, 0.0065, 0.0772], ["C", "2i", 0.3489, 0.4301, 0.9086], ["C", "2i", 0.3961, 0.1279, 0.2049], ["C", "2i", 0.421, 0.0051, 0.1462], ["C", "2i", 0.4574, 0.8687, 0.7167], ["H", "2i", 0.0203, 0.1332, 0.0196], ["H", "2i", 0.037, 0.549, 0.8376], ["H", "2i", 0.0806, 0.225, 0.3959], ["H", "2i", 0.1563, 0.7231, 0.2207], ["H", "2i", 0.1667, 0.8405, 0.5476], ["H", "2i", 0.2806, 0.8181, 0.3583], ["H", "2i", 0.2949, 0.9229, 0.0371], ["H", "2i", 0.3025, 0.3406, 0.9324], ["H", "2i", 0.345, 0.9235, 0.7462], ["H", "2i", 0.4547, 0.3991, 0.9661], ["H", "2i", 0.4597, 0.9255, 0.6289], ["H", "2i", 0.4671, 0.0786, 0.8467], ["H", "2i", 0.4719, 0.7548, 0.7239], ["O", "2i", 0.2506, 0.672, 0.979], ["N", "2i", 0.0483, 0.6179, 0.8751], ["N", "2i", 0.1295, 0.3618, 0.7428], ["N", "2i", 0.2404, 0.2485, 0.1958], ["S", "2i", 0.294, 0.3433, 0.5427], ["S", "2i", 0.4111, 0.45, 0.7497]]}}, "values": {"formation_energy_eV_per_atom": -0.068, "energy_above_hull_meV_per_atom": 199, "cohesive_energy_eV_per_atom": 5.05, "band_gap_eV": 3.27, "gap_is_direct": false, "least_direct_gap_eV": 3.33, "density_g_per_cm3": 1.47, "volume_Å3_per_atom": 10.48, "magnetic_order": "none", "covalent_groups_of_non_metals_per_formula_unit": {"C15H13N3OS2": 1}, "dimensions_of_bonding": 0, "is_polar": false, "nearest_neighbours_Å": {"H–N": 1.03, "C–H": 1.08, "C–O": 1.23, "C–N": 1.3, "C–C": 1.39, "C–S": 1.74}, "neighbours": {"C1, C4, C6, C7, C8, C11 and C14": "1 H at 1.08 to 1.09 Å and 2 C at 1.39 to 1.40 Å (C–C–C 117 to 121°)", "C2 and C13": "1 N at 1.34 to 1.38 Å and 2 C at 1.39 to 1.50 Å", "C3": "2 N at 1.34 and 1.40 Å and 1 C at 1.40 Å", "C5": "2 C at 1.39 and 1.41 Å (122° apart) and 1 S at 1.74 Å", "C9": "1 O at 1.23 Å, 1 N at 1.36 Å and 1 C at 1.52 Å", "C10": "1 N at 1.30 Å and 2 S at 1.74 and 1.75 Å", "C12": "2 H at 1.09 Å (110° apart), 1 C at 1.52 Å and 1 S at 1.82 Å (C–C–S 113°)", "C15": "3 H (2 at 1.09 and 1 at 1.10 Å) and 1 C at 1.50 Å", "H1, H3, H4, H5, H6, H7, H8, H9, H10, H11, H12 and H13": "1 C at 1.08 to 1.10 Å", "H2": "1 N at 1.03 Å, facing 1 N at 1.99 Å (N–H···N 153°)", "O": "1 C at 1.23 Å", "N1": "1 H at 1.03 Å and 2 C at 1.36 and 1.40 Å (C–N–C 129°)", "N2 and N3": "2 C at 1.30 to 1.38 Å (111 to 119° apart)", "S1 and S2": "2 C at 1.74 to 1.82 Å (89 to 100° apart)"}, "lowest_mixture_of_other_formulas": [{"formula": "C", "share_of_atoms": 0.436}, {"formula": "(NH4)2S", "space_group": "Fm-3m", "share_of_atoms": 0.378, "formation_energy_eV_per_atom": -0.377, "structure_is_from": "OQMD"}, {"formula": "(NH4)2CO3·H2O", "space_group": "Pnma", "share_of_atoms": 0.083, "formation_energy_eV_per_atom": -0.855, "structure_is_from": "OQMD"}, {"formula": "(NH4)2S5", "space_group": "P2_1/c", "share_of_atoms": 0.073, "formation_energy_eV_per_atom": -0.3, "structure_is_from": "the Materials Project"}, {"formula": "H2O", "space_group": "R-3", "share_of_atoms": 0.029, "formation_energy_eV_per_atom": -1.067, "structure_is_from": "the Materials Project"}], "energy_above_that_mixture_meV_per_atom": 199}, "measured": ["Measured at 113 K: a = 8.192 Å, b = 9.082 Å, c = 11.107 Å, α = 74.78°, β = 89.55° and γ = 69.34° (Zhao et al., Acta Crystallographica E, 2009; COD 2221572). The relaxed volume is 4.1% smaller. In the measured cell, the relaxed fractional coordinates put every atom but H within 0.08 Å of its measured place, and every H within 0.22 Å. A measured place of H is often rough, above all where it was found with X-rays, which hardly see H and put it too near the atom that it is bonded to."], "notes_on_the_results": {"notes": ["DFT reaches this structure both by itself and after a learned potential has taken the relaxation's first steps. No distortion of lower symmetry was looked for, except any that an order of spins or orbitals brings, so the crystal may be unstable against one.", "The strongest bonds, judged by their lengths, form separate C₁₅H₁₃ON₃S₂ groups, and the shortest contact between those is H–O at 2.14 Å. Between atoms other than H it is C–O at 3.18 Å.", "No moments survive from a start with parallel spins.", "The band gap is indirect, from a point near k = (0.22, 0.56, 0.25) to the zone-boundary point k = (0.5, 0, −0.5). The least direct gap lies at a point near k = (0.33, −0.27, 0.33). Here k is in the reciprocal axes of the conventional cell."]}, "run_times": {"relaxation_and_ground_state": ["The learned potential PET-MAD, first guess at the structure, which DFT may not use (68 atoms): 62 s on 4 vCPUs (Intel Xeon).", "r²SCAN+rVV10 single point, 2 runs (68 atoms, 18 k-points, spin-polarised): 20 to 45 s each on 16 vCPUs (Intel Xeon).", "r²SCAN+rVV10 relaxation, 5 runs (68 atoms): from 18 s (12 k-points, 11 steps) to 90 s (18 k-points, 21 steps) on 16 vCPUs, summing to 3.6 min.", "r²SCAN+rVV10 single point with band energies, 3 runs (68 atoms, 18 k-points): from 26 s (bands at 15 k-points) to 85 s (bands at 95 k-points) on 16 vCPUs (Intel Xeon), summing to 2.4 min.", "Together these used 2.0 vCPU-hours."]}}